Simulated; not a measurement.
{"formula": "Sr3OsN3", "space_group": "P6_3/m", "property": "effective masses", "method": {"name": "r²SCAN without spin–orbit coupling or phonons, as the bare bands' conductivity masses, averaged over each edge's carriers at 300 K", "program": "The DFT code and BoltzTraP2 26.3.1", "known_error": "We have no test on magnets, whose masses depend strongly on the functional."}, "notes": ["A carrier's mass is the harmonic mean over directions.", "The distance to the next band is the least at one k-point, among the states within 0.1 eV of the edge.", "Spin–orbit coupling on its heavy atoms can change the masses markedly.", "The moments are held in their order, which a real crystal may have lost at 300 K. Another order, even of nearly the same energy, can halve or double a heavy mass.", "The remaining notes are on the crystal's structure and ground state.", "The magnetic orders were compared without spin–orbit coupling, which is strong on Os, and can change which is lowest.", "r²SCAN can choose the wrong magnetic order, or give one to a crystal that really has none."], "caution": "Some of these results are doubtful; see the notes after them.", "values": {"electron_mass_mₑ": 2.8, "electron_masses_by_direction_mₑ": {"in the ab plane": 4.1, "along c": 1.6}, "electron_density_of_states_mass_mₑ": 6.3, "effective_density_of_conduction_states_at_300_K_per_cm3": 3.9e+20, "conduction_bottom_at": "L", "distance_to_the_next_conduction_band_of_its_spin_eV": 0.0, "hole_mass_mₑ": 0.35, "hole_density_of_states_mass_mₑ": 0.27, "effective_density_of_valence_states_at_300_K_per_cm3": 3.6e+18, "valence_top_at": "A", "distance_to_the_next_valence_band_of_its_spin_eV": 0.89}, "structure": {"cell": {"a": 7.769, "c": 5.315}, "sites": [["Sr", "6h", 0.3569, 0.0966, 0.25], ["Os", "2c", "1/3", "2/3", 0.25], ["N", "6h", 0.1072, 0.6897, 0.25]], "relaxed_in": "r²SCAN", "starting_structure": "a calculated one from the Materials Project"}, "ground_state": {"method": "r²SCAN", "program": "dft", "energy_above_hull_meV_per_atom": 0, "magnetic_order": "antiferromagnetic"}, "notes_on_the_results": {"notes": ["The real crystal may be a metal, without these band edges.", "The remaining notes are on the crystal's structure and ground state.", "Calculated moments can open a gap as narrow as this crystal's in one that is really a metal, as r²SCAN's do in TaSe₂, though a real gap may also be wider."]}, "run_times": {"this_property": ["r²SCAN single point with band energies, 6 runs (14 atoms, 175 k-points, spin-polarised): from 13 s (bands at 30 k-points) to 58 s (bands at 320 k-points) on 16 vCPUs, summing to 3.4 min.", "BoltzTraP2, band interpolation and Boltzmann transport (14 atoms, 12 bands, 335 irreducible k-points): 23 s on 4 vCPUs (AMD EPYC).", "Together these used 56 vCPU-minutes."]}}